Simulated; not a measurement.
{"property": "capture of carriers at a defect's level", "host": "silicon", "formula": "Si", "space_group": "Fd-3m", "defect": "an interstitial Ta", "symbol": "Ta_i", "level": "(+2/+1)", "series": ["Capture at the levels of Ta_i in silicon", "Capture at the (+2/+1) level of Ta_i in silicon, alone and with a neighbouring defect", "Capture at the (+2/+1) level of interstitials in silicon", "Capture at the (+2/+1) level of interstitial Ta, in several hosts"], "method": "Every value is calculated by DFT, and not measured, in our plane-wave PAW DFT code. Each is under its method's name: the screened hybrid HSE06; DD-r²SCAN, which is r²SCAN with a share of 1/ε∞ = 0.089 of unscreened exact exchange; the middle-range hybrid HISS; or plain r²SCAN, whose gap is too narrow. The cell has 216 sites, on r²SCAN's lattice, with a shifted 2×2×2 k-mesh and smooth cutoffs centred on 300 eV (HSE06 and HISS) and 330 eV (DD-r²SCAN and r²SCAN). Each charge's start came from a search of many sites, shapes and spins in r²SCAN and HSE06. HSE06 relaxed those starts. To find two states that a downhill path joins, one charge's structure is then given the other charge and relaxed. Each method relaxed both states at those spins, and followed each along the line through the minima, with closed shells kept unpolarised. Lower electronic states were searched for at both minima's structures, and not at the other points. The points take a looser SCF tolerance than the default, which moved a test's energy by under 0.2 meV. Where the carrier leaves its orbital on the defect, the difference of the two curves is extended as a straight line. Levels have Kumagai and Oba's correction (Phys. Rev. B 89, 195205), and count from that method's own band edges. Cross-sections follow Alkauskas, Yan and Van de Walle (Phys. Rev. B 90, 075202), on each method's anharmonic curves. All take HSE06's electron–phonon coupling with the bands within 26 meV of the edge, uncorrected for the cell's charge, and a point charge's Sommerfeld factor at HSE06's harmonic mean mass. That analysis is by our own code. There is no spin–orbit coupling, dispersion term, vibrational entropy or narrowing of the gap by vibrations.", "lab_check": {"result": "This kind missed most of the marks that were set before it was compared with measurements. Only its levels passed. The figures are HSE06's, mostly for Si, Ge and GaN, and no gate oxide or silicon nitride was checked.", "levels": "Passed in HSE06 and DD-r²SCAN, and missed in the other two. 55 of 57 were found, and missed by 0.13 eV on average (10% of the gap), and by up to 0.67. DD-r²SCAN's missed by 0.13, HISS's by 0.18 and r²SCAN's by 0.28. Differences within a host missed by 0.14 eV, which is 90% of their mean size, though those over 0.2 eV had the right sign in 93% of pairs. The only three in oxides (Ga₂O₃ and ZnO) were all about 0.4 eV too shallow (34 to 71% of their depth). HSE06's gaps of GaN and AlN are 8% too narrow, and the other hybrids' 5 to 16% too wide. Oxides' gaps may be further off.", "relaxation_energies": "Missed. 20 were too large by 0.17 eV on average (53% of the measured mean), as an offset and not a factor, and the other hybrids' were larger still. In GaN about 0.07 eV of that comes from how the measured ones are defined. Changes within a host were good to 28%, and those over 0.1 eV had the right sign in 96% of pairs. Ten phonon energies were 37% too low, largely as they leave out the ions beyond the cell.", "light": "Missed. All 16 energies were too low, by 0.45 eV on average (17%; DD-r²SCAN's missed by 12% and HISS's by 11%) and by up to 1.3 in ZnO, though changes over 0.2 eV within a host all had the right sign. Ten widths in GaN were within 11% on average, but their order was unreliable.", "cross_sections": "Missed badly. 30 of 44 got a value. The 16 that release under three times their relaxation energy were off by a median factor of 10, and by up to 10⁵. The other 14 were off by a median factor of about 6,000, and by up to 10¹⁰ or more, nearly all too low, as were all 7 at attractive centres.", "barriers": "Missed. The cross-sections' own had a value for only 11, which missed by 0.02 eV on average, or as much as their size. Of the 16 classical barriers on the curves, 8 were under 0.1 eV, and the rest were 0.12 to 2.3 eV. So a high barrier or a small cross-section here doesn't show that the real capture is slow."}, "known_error": "A random sample, of 69 levels of 25 defects, was repeated in HSE06 in a cell about twice as large, at one k-point. In gaps over 2 eV the levels moved by 0.3% of the gap on average, the relaxation energies by 1.5% of their mean and the barriers by 5% of theirs. In narrower gaps those were 1.3%, 7% and 27%, the last mostly in a few cases. Cross-sections typically moved under twofold, but at worst by over 10⁵ (in Ge). By the later, fuller set of those repeats, about one in nine distances between the minima, and one in seven Huang–Rhys factors, moved by 10% or more. Searching 26 crossings in all coordinates changed their barriers by about 20% of their mean, and lowered 5 by over 0.1 eV. In a small cell, VASP's HSE06 repeated 172 sums of the two relaxation energies to 0.3% of their mean in the wider gaps, and to 0.5% in the narrower. In one more it ended in another electronic state, and was 55% higher. A barrier that rests on an extended curve is rough. Searching 47 defects again, with three times the random moves, found a state that was over 0.1 eV lower at 5 of their 154 stable charges (3%), all in oxides.", "definitions": "Q is the mass-weighted distance along the straight line from the higher charge's minimum (x = 0) to the lower's (x = 1). A charge's relaxation energy is its energy at the other's structure above its own minimum. Its phonon energy is from the cell's curvature along Q about that minimum, and its Huang–Rhys factor counts the phonons in its relaxation. A barrier on the curves is the least classical energy at which the two states meet, with the carrier at its band's edge. Tunnelling or a crossing off the line can make a real activation energy far lower, and a repulsive centre's field adds to it. Marcus's is (released − λ)²/4λ, for the mean relaxation energy λ, where the two are within twofold. A capture is inverted if it releases more than the final charge's relaxation energy. Light's energies are vertical ones, between the level and that band's edge. They're given where they lie in the gap and both charges keep the carrier on the defect, and don't show that it glows. A width is at half height, for a Gaussian. It takes one vibration along the line for all those in the cell, and so is narrower than they would give wherever soft and stiff ones both take part. A cross-section is for direct capture by many phonons alone, into one final structure, and is the coefficient over √(3kT/m), with the density-of-states mass. It leaves out capture through excited or hydrogen-like states, other vibrations, Auger capture and light, so a real one can be far larger. The carrier is taken to be in its band, though many oxides trap holes by themselves. A host's atom between the sites, with an empty site beside it, has sometimes just swung aside by about 1 Å, with its bonds whole. A small v is a vacancy.", "notes_with_values_in_HSE06_unless_they_name_another_method": ["Some of these results are doubtful; see the notes after them."], "band_gap_eV": {"HSE06": 1.14, "DD-r²SCAN": 1.15, "HISS": 1.42, "r²SCAN": 0.77}, "level_above_valence_band_eV": {"HSE06": 0.27, "DD-r²SCAN": 0.24, "HISS": 0.49, "r²SCAN": 0.03}, "distance_between_the_minima_u½Å": {"HSE06": 0.93, "DD-r²SCAN": 0.89, "HISS": 0.93, "r²SCAN": 0.85}, "longest_move_of_an_atom_Å": {"HSE06": 0.05, "DD-r²SCAN": 0.05, "HISS": 0.05, "r²SCAN": 0.05}, "states": [{"charge": 2, "net_spin_μB": 3, "structure_in_HSE06": "One Ta lies between the sites, with 10 Si at 2.49 to 2.79 Å.", "relaxation_energy_eV": {"HSE06": 0.08, "DD-r²SCAN": 0.08, "HISS": 0.09, "r²SCAN": 0.07}, "phonon_energy_meV": {"HSE06": 27, "DD-r²SCAN": 28, "HISS": 29, "r²SCAN": 27}, "Huang_Rhys_factor": {"HSE06": 3.0, "DD-r²SCAN": 2.7, "HISS": 3.1, "r²SCAN": 2.5}}, {"charge": 1, "net_spin_μB": 2, "structure_in_HSE06": "One Ta lies between the sites, with 10 Si at 2.44 to 2.81 Å.", "relaxation_energy_eV": {"HSE06": 0.08, "DD-r²SCAN": 0.08, "HISS": 0.09, "r²SCAN": 0.07}, "phonon_energy_meV": {"HSE06": 29, "DD-r²SCAN": 29, "HISS": 30, "r²SCAN": 28}, "Huang_Rhys_factor": {"HSE06": 2.8, "DD-r²SCAN": 2.6, "HISS": 2.9, "r²SCAN": 2.4}}], "electron_capture": {"reaction": "Ta_i(+2) + e⁻ → Ta_i(+1)", "centre": "attractive", "energy_released_eV": {"HSE06": 0.87, "DD-r²SCAN": 0.91, "HISS": 0.93, "r²SCAN": 0.74}, "barrier_rests_on_an_extended_curve_in": "HSE06, DD-r²SCAN, HISS and r²SCAN", "barrier_on_the_curves_eV": {"HSE06": 1.55, "DD-r²SCAN": 1.79, "HISS": 1.59, "r²SCAN": 1.41}, "Marcus's_barrier_eV": {"HSE06": 1.92, "DD-r²SCAN": 2.25, "HISS": 2.0, "r²SCAN": 1.69}, "emitted_light_eV": {"HSE06": 0.79, "DD-r²SCAN": 0.83, "HISS": 0.84, "r²SCAN": 0.67}, "its_width_at_0_K_eV": {"HSE06": 0.11, "DD-r²SCAN": 0.11, "HISS": 0.12, "r²SCAN": 0.1}, "absorbed_light_that_frees_the_carrier_eV": {"HSE06": 0.95, "DD-r²SCAN": 0.98, "HISS": 1.02}, "doubts_on_the_cross_section": "In HSE06 the capture releases over three times its relaxation energy, where one vibration gives far too little, and other routes usually take over. An attractive centre often captures much faster through its hydrogen-like states.", "direct_multiphonon_cross_section_at_300_K_cm²": {"HSE06": "under 1e-24", "DD-r²SCAN": "under 1e-24", "HISS": "under 1e-24", "r²SCAN": "under 1e-24"}, "in_HSE06": {"coupling_eV_per_u½Å": 0.023, "coupling_taken_at": "Ta_i(+1)", "Sommerfeld_factor_at_300_K": 15.0}}, "hole_capture": {"reaction": "Ta_i(+1) + h⁺ → Ta_i(+2)", "centre": "repulsive", "energy_released_eV": {"HSE06": 0.27, "DD-r²SCAN": 0.24, "HISS": 0.49, "r²SCAN": 0.03}, "barrier_on_the_curves_eV": {"HSE06": 0.11, "DD-r²SCAN": 0.09, "HISS": 0.48, "r²SCAN": 0.0}, "Marcus's_barrier_eV": {"HSE06": 0.11, "DD-r²SCAN": 0.09, "HISS": 0.44, "r²SCAN": 0.0}, "emitted_light_eV": {"HSE06": 0.19, "DD-r²SCAN": 0.17, "HISS": 0.4}, "its_width_at_0_K_eV": {"HSE06": 0.11, "DD-r²SCAN": 0.11, "HISS": 0.12}, "absorbed_light_that_frees_the_carrier_eV": {"HSE06": 0.35, "DD-r²SCAN": 0.32, "HISS": 0.57, "r²SCAN": 0.1}, "doubts_on_the_cross_section": "In HSE06 the capture releases over three times its relaxation energy, where one vibration gives far too little, and other routes usually take over.", "direct_multiphonon_cross_section_at_300_K_cm²": {"HSE06": 2.4e-18, "DD-r²SCAN": 3.6e-18, "HISS": 3e-21, "r²SCAN": 8.2e-18}, "its_range_among_the_hybrids_in_decades": 3.1, "in_HSE06": {"coupling_eV_per_u½Å": 0.0055, "coupling_taken_at": "Ta_i(+2)", "Sommerfeld_factor_at_300_K": 0.042, "coefficient_at_300_K_cm³_per_s": 3.8e-11, "cross_section_cm²": {"150 K": 4.1e-19, "450 K": 6.5e-18}, "its_activation_energy_near_300_K_eV": 0.07}}, "agreement_between_methods": {"the_level_lies": {"in the gap's lower half": "HSE06, DD-r²SCAN, HISS and r²SCAN"}, "the_lower_barrier_on_the_curves_is": {"the hole's": "HSE06, DD-r²SCAN, HISS and r²SCAN"}, "the_electron's_capture_is": {"inverted": "HSE06, DD-r²SCAN, HISS and r²SCAN"}, "the_hole's_capture_is": {"inverted": "HSE06, DD-r²SCAN and HISS", "not inverted": "r²SCAN"}, "range_of_λ_among_the_hybrids_as_percent_of_its_mean": 15}, "atoms_in_HSE06": {"orbital_that_takes_the_carrier": "By Löwdin's projections at x = 0.5 and one k-point, which can make like atoms differ, it has 36% on Ta1 (mostly d), 9% on Si8 (mostly p), 9% on Si9 (mostly p) and 9% on Si5 (mostly p), and 6% on the half of the atoms that is furthest from the defect.", "bonds_and_near_distances_that_change_most_Å_from_+2_to_+1": ["Si9–Si2 2.441 → 2.385", "Si5–Si1 2.441 → 2.385", "Si8–Si3 2.441 → 2.385", "Si4–Ta1 2.494 → 2.441", "Si10–Ta1 2.786 → 2.747", "Si7–Ta1 2.786 → 2.748"], "columns": "atom | place at x = 0, in Å from the defect's middle | move to x = 1, in Å | moments at x = 0 and 1, in μB", "nearest_atoms": ["Ta1 | 0.00 0.00 0.00 | 0.00 0.00 0.00 | 1.13 0.74", "Si1 | 1.44 1.44 -1.44 | -0.02 0.04 0.02 | 0.10 0.07", "Si2 | 1.44 -1.44 1.44 | -0.02 0.02 0.04 | 0.10 0.07", "Si3 | -1.44 -1.44 -1.44 | -0.04 0.02 0.02 | 0.10 0.07", "Si4 | -1.44 1.44 1.44 | 0.03 -0.03 -0.03 | 0.10 0.05", "Si5 | 0.00 2.79 0.00 | 0.02 0.03 -0.02 | 0.12 0.05", "Si6 | 2.79 0.00 0.00 | -0.04 -0.01 -0.01 | 0.12 0.11", "Si7 | 0.00 0.00 -2.79 | 0.01 -0.01 0.04 | 0.12 0.11", "Si8 | -2.79 0.00 0.00 | -0.03 -0.02 -0.02 | 0.12 0.05", "Si9 | 0.00 0.00 2.79 | 0.02 -0.02 0.02 | 0.12 0.05", "Si10 | 0.00 -2.79 0.00 | 0.01 0.04 -0.01 | 0.12 0.11", "Si11 | -2.79 2.79 2.79 | 0.03 -0.03 -0.03 | 0.03 0.01"]}, "curves_in_HSE06": {"columns": "x | Q in u½Å | the cell's energy in eV above its own minimum, of Ta_i(+2) | of Ta_i(+1). Brackets mark a point that the curve leaves out, as one charge's electrons are changing their state there or before it, and a dash one that wasn't obtained.", "points": ["-6.71 | -6.23 | 2.594 | –", "-4.71 | -4.37 | 1.369 | –", "-2.91 | -2.70 | 0.569 | –", "-1.33 | -1.23 | 0.128 | (0.170)", "0.00 | 0.00 | 0.000 | 0.081", "0.25 | 0.23 | 0.005 | 0.046", "0.50 | 0.46 | 0.020 | 0.021", "0.75 | 0.70 | 0.045 | 0.005", "1.00 | 0.93 | 0.081 | 0.000", "2.29 | 2.13 | 0.453 | 0.154", "3.52 | 3.26 | 1.134 | 0.626", "4.68 | 4.34 | (2.118) | 1.425", "5.84 | 5.42 | (3.350) | 2.628"]}, "host_crystal": {"primitive_cell_Å": ["0.0000 2.7221 -2.7221", "-2.7221 -2.7221 0.0000", "0.0000 2.7221 2.7221"], "supercell_matrix": [[-3, -6, -3], [-3, 0, 3], [-3, 0, -3]], "nearest_image_Å": 16.3, "means_over_directions_in_HSE06": {"optical_permittivity": 11.22, "static_permittivity": 11.2}, "masses_of_one_band_and_valley_in_HSE06": {"electron": {"density_of_states": 0.32, "harmonic_mean": 0.26}, "hole": {"density_of_states": 0.57, "harmonic_mean": 0.22}}}, "notes_on_the_results": {"notes_with_values_in_HSE06_unless_they_name_another_method": ["Ta_i(+1) has parallel spins that are shared among several atoms, which a hybrid's single determinant may favour too much.", "In the search for starts Ta_i(+1) had another spin within 0.1 eV, so its spin is undecided."]}, "run_times": ["HSE06 relaxation and search for lower electronic states in our DFT code, 3 runs (217 atoms): 34 to 46 s each on one H100.", "HSE06 in our DFT code: both charges' relaxations, the points of both curves, and the searches for lower electronic states (217 atoms): 397 s on one H100.", "HSE06 relaxation of the perfect supercell, and band edges in the primitive cell, in our DFT code (216 atoms): 23 s on one H200.", "HSE06 electron–phonon couplings with the band edges in our DFT code (217 atoms): 317 s on one H100.", "DD-r²SCAN in our DFT code: both charges' relaxations, the points of both curves, and the searches for lower electronic states (217 atoms): 523 s on one H100.", "DD-r²SCAN relaxation of the perfect supercell, and band edges in the primitive cell, in our DFT code (216 atoms): 18 s on one H200.", "HISS in our DFT code: both charges' relaxations, the points of both curves, and the searches for lower electronic states (217 atoms): 436 s on one H100.", "HISS relaxation of the perfect supercell, and band edges in the primitive cell, in our DFT code (216 atoms): 29 s on one H100.", "r²SCAN in our DFT code: both charges' relaxations, the points of both curves, and the searches for lower electronic states (217 atoms): 1,771 s on 32 vCPUs (AMD EPYC).", "r²SCAN relaxation of the perfect supercell, and band edges in the primitive cell, in our DFT code (216 atoms): 31 s on 32 vCPUs (AMD EPYC)."]}